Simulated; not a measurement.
{"formula": "Ca6P2NS", "space_group": "P2_1/c", "property": "Bader charges", "method": {"name": "r²SCAN, with Bader's analysis of the density", "program": "our DFT code", "known_error": "In our tests on over 100 crystals, our DFT code's and VASP's mean charges of an element differed by 0.01 e in the median, and by about 0.3 e at most, in perchlorates, where our DFT code's match a calculation with all the electrons."}, "notes": ["A Bader charge is not an oxidation state: in a salt it's usually smaller, and in an alloy it also counts how the atoms share the space.", "Our own script averages the atoms' charges, and gives any maximum of the density on a bond between two like atoms of a non-metal or metalloid to those atoms.", "Electrons between the atoms, as in an electride, count as an atom's unless the density has a maximum there."], "caution": "The crystal's structure or ground state is in some doubt; see the notes after the results.", "values": {"mean_charges_e": {"Ca": 1.38, "P": -2.25, "N": -2.1, "S": -1.68}, "mean_basin_volumes_Å3": {"Ca": 15.2, "P": 44.2, "N": 22.3, "S": 33.6}}, "structure": {"cell": {"a": 6.629, "b": 7.381, "c": 11.658, "beta": 124.38}, "sites": [["Ca", "4e", 0.1069, 0.0479, 0.2323], ["Ca", "4e", 0.232, 0.7093, 0.0645], ["Ca", "4e", 0.3595, 0.1731, 0.0613], ["P", "4e", 0.2861, 0.0909, 0.7491], ["N", "2a", 0, 0, 0], ["S", "2d", 0.5, 0, 0.5]], "relaxed_in": "r²SCAN", "starting_structure": "a calculated one from the Alexandria database"}, "ground_state": {"method": "r²SCAN", "program": "our DFT code", "energy_above_hull_meV_per_atom": 91, "magnetic_order": "ferromagnetic", "kind_of_order_is_decided_in_this_method": false}, "notes_on_the_results": {"notes": ["The remaining notes are on the crystal's structure and ground state.", "DFT often gives a metal weak moments that the real one lacks, so this one's may not be real.", "The ground state's bands, in r²SCAN, touch or overlap only slightly, and that functional can close a real gap."]}, "run_times": {"this_property": ["Our DFT code, r²SCAN single point with Bader charges (20 atoms, 200 k-points, spin-polarised): 1.9 min on 16 vCPUs (Intel Xeon)."]}}